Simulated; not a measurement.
{"material": "Fm-3m TaN(100) on Im-3m Ta(100)", "family": "joints between two conductors", "design": {"substrate": "Ta", "film": "TaN Fm-3m", "fit": 1}, "method": "One abrupt interface between two stoichiometric slabs in vacuum, at 0 K, with the film strained to the substrate. Indices are on the axes of each space group's standard setting. Each crystal was relaxed beforehand in r²SCAN+rVV10 in VASP. The learned potential PET-MAD ranked its faces and endings, and with D3 chose the arrangement, and but for magnetic metals and some other magnets set the film's thinning and inner displacements and each slab's far face, which DFT holds as they are. r²SCAN+rVV10 in our DFT code (PAW, 480 eV, dipole correction) relaxed up to 6 Å on each side of the interface, and the same atoms of each slab alone, for up to three pairs of endings. The values are those of the pair with the highest work of separation less the cost of its two cuts, which is the potential's less what the bare slabs gain in DFT.", "check_against_measurements": {"summary": "The works were compared with published values for 30 pairs. The 6 pairs of solid elements, whose values rest on estimated surface energies, were 0.27 J/m² off (root mean square), but the 24 of a metal on a carbide, nitride or boride, mostly measured as liquid drops and then raised by 28% (the median by which the solid metals' calculated surface energies exceed their liquids' measured surface tensions), were 1.3 J/m² too high on average, and their differences hardly beat predicting none (1.15 against 1.26 J/m²). The work functions of 41 faces, nearly all of elements, were 0.31 eV off, and 0.11 eV too low on average. Works between other compounds, and the distance, are unchecked. About a fifth of the library was added after this comparison: most of its magnets, ordered alloys and semimetals, every crystal of over 24 atoms, and those with Pr, Nd or a noble gas.", "properties": {"work of separation": {"bar": "missed, with an error in a change of 1.18 J/m², against a bar of 0.45 and 1.44 for predicting no change", "least_change_taken_as_resolved": "1.45 J/m²"}, "contact potential": {"bar": "missed, with an error in a change of 0.41 eV, against a bar of 0.30 and 0.82 for predicting no change", "least_change_taken_as_resolved": "0.45 eV"}}}, "warnings": ["Nothing tests how far the two crystals would react in time, or whether this interface could be grown. Other faces, endings or oxygen contents can give very different values."], "substrate": {"formula": "Ta", "space_group": "Im-3m", "lattice_lengths_A": [3.294, 3.294, 3.294], "face": "(100)", "cells_in_the_ending": 1, "outer_planes_before_relaxing": "Ta, Ta at 1.6 Å", "bare_work_function_eV": 3.92}, "film": {"formula": "TaN", "space_group": "Fm-3m", "lattice_lengths_A": [4.389, 4.389, 4.389], "face": "(100)", "cells_in_the_ending": 1, "outer_planes_before_relaxing": "TaN, TaN at 2.2 Å", "on_the_relaxed_bare_face": "each element's outermost atom lies at a depth of 0.0 Å for N and 0.4 Å for Ta", "note": "The lattice lengths are the unstrained crystal's, and the bare levels the strained film's.", "bare_work_function_eV": 3.13}, "fit": "9 cells of TaN(100) on 8 of Ta(100), with [01-1] along [01-1], in 86.8 Å² and 164 atoms; the film is strained by +0.1% and +0.1% in the plane and +0.3% along its normal", "values": {"work_of_separation_J_per_m2": 3.06, "shortest_distance_across_A": 2.19, "contact_potential_eV": -0.79}, "standard_errors": {}, "definitions": {"work_of_separation_J_per_m2": "The energy to part the interface into two relaxed slabs, with the film still strained.", "shortest_distance_across_A": "The shortest distance between an atom of the substrate and one of the film.", "contact_potential_eV": "The film's work function less the substrate's, on the bare faces that join."}, "search": ["the learned potential PET-MAD, with D3's dispersion, relaxed 32 placings, and has a work of separation of 2.96 J/m² for this one", "TaN ends, before relaxing and in one cell of its face, in TaN, TaN at 2.2 Å"], "other_endings": [], "bonding": "shortest distance across 2.19 Å (N–Ta, the film's atom first); contacts within 1.17 times their covalent radii and 0.7 Å of both atoms' shortest: N–Ta 13.8 per nm² at 2.19–2.51 Å, Ta–Ta 8.1 per nm² at 2.66–2.90 Å", "structure": {"cell_A": [[6.588, 6.588, 0.0], [-6.588, 6.588, 0.0], [0.0, 0.0, 38.4]], "symbols": "Ta Ta Ta Ta Ta Ta Ta Ta Ta Ta Ta Ta Ta Ta Ta Ta Ta Ta Ta Ta Ta Ta Ta Ta Ta Ta Ta Ta Ta Ta Ta Ta Ta Ta Ta Ta Ta Ta Ta Ta Ta Ta Ta Ta Ta Ta Ta Ta Ta Ta Ta Ta Ta Ta Ta Ta Ta N Ta N Ta N Ta N Ta N Ta N Ta N Ta N Ta N Ta N Ta N Ta N Ta N Ta N Ta N Ta N Ta N Ta N Ta N Ta N Ta N Ta N Ta N Ta N Ta N Ta N Ta N Ta N Ta N Ta N Ta N Ta N Ta N Ta N Ta N Ta N Ta N Ta N Ta N Ta N Ta N Ta N Ta N Ta N Ta N Ta N Ta N Ta N Ta N Ta N Ta N Ta N Ta N Ta N", "substrate_atoms": 56, "positions_from_the_learned_potential_A": [[3.29, 9.88, 7.56], [-1.65, 4.94, 9.0], [3.29, 9.88, 10.66], [-1.65, 4.94, 12.34], [-3.31, 3.32, 13.98], [-1.65, 4.89, 15.63], [-3.26, 3.27, 17.32], [-3.3, 6.59, 7.56], [-1.65, 8.23, 9.0], [-3.3, 6.59, 10.66], [-1.65, 8.24, 12.34], [-3.32, 6.56, 13.97], [-1.64, 8.24, 15.45], [-3.11, 6.79, 17.2], [6.58, 6.59, 7.56], [1.64, 1.64, 9.0], [-0.0, 13.17, 10.66], [-4.94, 8.24, 12.34], [-6.57, 6.57, 13.98], [1.59, 1.65, 15.62], [-0.03, 0.05, 17.31], [-0.01, 3.29, 7.56], [1.64, 4.94, 9.0], [-0.0, 3.29, 10.66], [1.65, 4.94, 12.34], [0.02, 3.31, 13.98], [1.64, 4.95, 15.77], [-0.04, 3.26, 17.31], [-0.01, 6.59, 7.56], [1.64, 8.23, 9.0], [-0.0, 6.59, 10.66], [1.65, 8.24, 12.34], [0.03, 6.56, 13.97], [1.7, 8.24, 15.63], [-0.19, 6.78, 17.22], [-0.01, 9.88, 7.56], [1.64, 11.53, 9.0], [-0.0, 9.88, 10.66], [1.65, 11.53, 12.34], [0.03, 9.91, 13.97], [-4.94, 4.95, 15.77], [-0.19, 9.7, 17.22], [3.29, 3.29, 7.56], [4.94, 4.94, 9.0], [-3.3, 9.88, 10.66], [4.94, 4.94, 12.34], [3.27, 3.33, 13.97], [4.94, 5.0, 15.63], [-3.11, 9.7, 17.2], [3.29, 6.59, 7.56], [4.94, 8.23, 9.0], [3.29, 6.59, 10.66], [4.94, 8.24, 12.34], [3.27, 6.57, 13.98], [-1.65, 1.65, 15.58], [3.33, 6.63, 17.32], [2.74, 10.4, 30.48], [0.54, 10.4, 30.84], [0.6, 10.44, 28.56], [-3.79, 3.86, 28.31], [2.74, 10.4, 26.1], [0.54, 10.39, 26.3], [0.64, 10.44, 24.1], [-3.74, 3.87, 23.82], [-3.75, 3.83, 21.62], [0.63, 10.44, 21.9], [0.69, 10.57, 19.62], [-3.75, 3.79, 19.4], [-1.66, 6.0, 30.48], [-3.85, 6.01, 30.84], [-3.79, 6.05, 28.56], [-1.6, 6.05, 28.31], [-1.65, 6.0, 26.1], [-3.85, 6.0, 26.3], [-3.74, 6.07, 24.1], [-1.55, 6.05, 23.79], [-1.56, 6.07, 21.57], [-3.74, 6.05, 21.9], [-3.93, 5.94, 19.62], [-1.62, 6.15, 19.25], [0.54, 8.2, 30.48], [-1.65, 8.2, 30.84], [-1.6, 8.25, 28.56], [0.6, 8.25, 28.31], [0.54, 8.2, 26.1], [-1.66, 8.2, 26.3], [-1.72, 8.26, 24.1], [0.45, 8.27, 23.79], [0.49, 8.25, 21.57], [-1.7, 8.25, 21.85], [-1.63, 8.24, 19.56], [0.47, 8.25, 19.26], [4.93, 8.2, 30.48], [2.74, 8.2, 30.84], [2.8, 8.25, 28.56], [-1.6, 1.66, 28.31], [4.94, 8.2, 26.1], [2.73, 8.2, 26.3], [2.66, 8.25, 24.11], [4.85, 8.25, 23.88], [4.86, 8.24, 21.61], [2.68, 8.24, 21.89], [2.56, 8.25, 19.6], [-1.61, 1.66, 19.66], [0.54, 3.81, 30.48], [-1.65, 3.81, 30.84], [-1.6, 3.85, 28.56], [0.6, 3.86, 28.31], [0.54, 3.81, 26.1], [-1.66, 3.8, 26.3], [-1.54, 3.85, 24.1], [0.66, 3.88, 23.82], [0.62, 3.84, 21.62], [-1.56, 3.83, 21.87], [-1.62, 4.05, 19.6], [0.5, 3.78, 19.4], [2.74, 6.0, 30.48], [0.54, 6.01, 30.84], [0.6, 6.05, 28.56], [2.8, 6.05, 28.31], [2.74, 6.0, 26.1], [0.54, 6.0, 26.3], [0.64, 6.09, 24.1], [2.85, 6.05, 23.82], [2.84, 6.07, 21.62], [0.63, 6.07, 21.9], [0.69, 5.92, 19.62], [2.84, 6.12, 19.4], [0.54, 12.59, 30.48], [4.93, 6.01, 30.84], [4.99, 6.05, 28.56], [-5.99, 6.05, 28.31], [0.54, 12.59, 26.1], [4.93, 6.0, 26.3], [5.04, 6.06, 24.1], [-5.93, 6.06, 23.82], [-5.96, 6.07, 21.62], [5.04, 6.07, 21.87], [4.97, 5.84, 19.59], [-6.09, 6.13, 19.4], [-3.85, 8.2, 30.48], [0.54, 1.61, 30.84], [0.6, 1.66, 28.56], [-3.79, 8.25, 28.31], [-3.85, 8.2, 26.1], [0.54, 1.61, 26.3], [0.48, 1.68, 24.1], [-3.93, 8.25, 23.79], [-3.86, 8.24, 21.58], [0.45, 1.66, 21.86], [0.77, 1.66, 19.59], [-3.72, 8.25, 19.24], [-1.66, 10.4, 30.48], [2.74, 3.81, 30.84], [2.8, 3.85, 28.56], [-1.6, 10.44, 28.31], [-1.65, 10.4, 26.1], [2.73, 3.8, 26.3], [2.85, 3.83, 24.1], [-1.54, 10.46, 23.79], [-1.56, 10.42, 21.57], [2.84, 3.85, 21.9], [2.66, 3.96, 19.62], [-1.62, 10.34, 19.25]], "relaxed_positions_A": [[3.29, 9.88, 7.56], [-1.65, 4.94, 9.0], [3.29, 9.88, 10.66], [-1.65, 4.94, 12.34], [-3.31, 3.31, 14.0], [-1.64, 4.91, 15.62], [-3.25, 3.27, 17.32], [-3.3, 6.59, 7.56], [-1.65, 8.23, 9.0], [-3.3, 6.59, 10.66], [-1.65, 8.24, 12.34], [-3.33, 6.55, 13.97], [-1.64, 8.23, 15.47], [-3.1, 6.78, 17.23], [6.58, 6.59, 7.56], [1.64, 1.64, 9.0], [-0.0, 13.17, 10.66], [-4.94, 8.24, 12.34], [-6.57, 6.57, 14.0], [1.61, 1.65, 15.61], [-0.01, 0.03, 17.33], [-0.01, 3.29, 7.56], [1.64, 4.94, 9.0], [-0.0, 3.29, 10.66], [1.65, 4.94, 12.34], [0.02, 3.31, 13.99], [1.65, 4.95, 15.73], [-0.02, 3.27, 17.33], [-0.01, 6.59, 7.56], [1.64, 8.23, 9.0], [-0.0, 6.59, 10.66], [1.65, 8.24, 12.34], [0.04, 6.55, 13.97], [1.69, 8.24, 15.61], [-0.17, 6.78, 17.26], [-0.01, 9.88, 7.56], [1.64, 11.53, 9.0], [-0.0, 9.88, 10.66], [1.65, 11.53, 12.34], [0.04, 9.92, 13.97], [-4.94, 4.94, 15.73], [-0.17, 9.7, 17.25], [3.29, 3.29, 7.56], [4.94, 4.94, 9.0], [-3.3, 9.88, 10.66], [4.94, 4.94, 12.34], [3.26, 3.33, 13.97], [4.95, 4.98, 15.61], [-3.1, 9.7, 17.22], [3.29, 6.59, 7.56], [4.94, 8.23, 9.0], [3.29, 6.59, 10.66], [4.94, 8.24, 12.34], [3.28, 6.57, 14.0], [-1.64, 1.65, 15.62], [3.33, 6.62, 17.33], [2.69, 10.08, 30.5], [0.49, 10.08, 30.86], [0.55, 10.13, 28.58], [-3.84, 3.54, 28.33], [2.69, 10.08, 26.12], [0.49, 10.08, 26.32], [0.6, 10.45, 24.15], [-3.79, 3.85, 23.84], [-3.8, 3.72, 21.66], [0.58, 10.38, 21.9], [0.71, 10.52, 19.63], [-3.75, 3.81, 19.4], [-1.7, 5.69, 30.5], [-3.9, 5.69, 30.86], [-3.84, 5.74, 28.58], [-1.64, 5.74, 28.33], [-1.7, 5.69, 26.12], [-3.9, 5.69, 26.32], [-3.77, 6.07, 24.14], [-1.59, 6.05, 23.78], [-1.61, 6.01, 21.57], [-3.79, 5.98, 21.9], [-3.86, 5.97, 19.64], [-1.57, 6.14, 19.1], [0.49, 7.89, 30.5], [-1.7, 7.89, 30.86], [-1.64, 7.93, 28.58], [0.55, 7.93, 28.33], [0.5, 7.89, 26.12], [-1.71, 7.88, 26.32], [-1.58, 8.26, 24.14], [0.6, 8.24, 23.78], [0.59, 8.18, 21.58], [-1.59, 8.18, 21.84], [-1.62, 8.25, 19.59], [0.5, 8.22, 19.11], [4.88, 7.89, 30.5], [2.69, 7.89, 30.86], [2.75, 7.93, 28.58], [-1.64, 1.35, 28.33], [4.89, 7.89, 26.12], [2.69, 7.88, 26.32], [2.79, 8.26, 24.16], [5.0, 8.24, 23.95], [4.97, 8.17, 21.74], [2.8, 8.15, 21.9], [2.65, 8.25, 19.63], [-1.6, 1.62, 19.79], [0.49, 3.49, 30.5], [-1.7, 3.5, 30.86], [-1.64, 3.54, 28.58], [0.55, 3.54, 28.33], [0.5, 3.5, 26.12], [-1.71, 3.49, 26.32], [-1.58, 3.88, 24.16], [0.61, 3.85, 23.84], [0.58, 3.75, 21.65], [-1.6, 3.79, 21.87], [-1.62, 4.01, 19.62], [0.54, 3.78, 19.4], [2.69, 5.69, 30.5], [0.49, 5.69, 30.86], [0.55, 5.74, 28.58], [2.75, 5.74, 28.33], [2.69, 5.69, 26.12], [0.49, 5.69, 26.32], [0.6, 6.08, 24.14], [2.8, 6.05, 23.85], [2.79, 5.98, 21.66], [0.58, 5.99, 21.89], [0.71, 5.95, 19.64], [2.85, 6.09, 19.4], [0.49, 12.28, 30.5], [4.89, 5.69, 30.86], [4.94, 5.74, 28.58], [-6.04, 5.74, 28.33], [0.5, 12.28, 26.12], [4.88, 5.69, 26.32], [5.01, 6.05, 24.16], [-5.98, 6.05, 23.83], [-6.01, 5.98, 21.64], [4.99, 5.99, 21.87], [4.98, 5.85, 19.61], [-6.04, 6.09, 19.39], [-3.9, 7.89, 30.5], [0.49, 1.3, 30.86], [0.55, 1.34, 28.58], [-3.84, 7.93, 28.33], [-3.89, 7.89, 26.12], [0.49, 1.3, 26.32], [0.64, 1.67, 24.16], [-3.78, 8.24, 23.77], [-3.77, 8.19, 21.58], [0.57, 1.58, 21.87], [0.8, 1.65, 19.6], [-3.68, 8.22, 18.98], [-1.7, 10.08, 30.5], [2.69, 3.5, 30.86], [2.75, 3.54, 28.58], [-1.64, 10.13, 28.33], [-1.7, 10.08, 26.12], [2.69, 3.49, 26.32], [2.82, 3.86, 24.15], [-1.59, 10.43, 23.77], [-1.62, 10.35, 21.57], [2.79, 3.79, 21.92], [2.72, 3.92, 19.63], [-1.56, 10.32, 19.05]], "largest_force_eV_per_A": 0.071}, "run_times": ["structure search with the learned potential PET-MAD and D3 (164 atoms): 378 s on 16 vCPUs (AMD EPYC).", "r²SCAN+rVV10 relaxation of a slab in our DFT code, 5 runs (56 to 164 atoms): 24 to 2,190 s each on 16 vCPUs (AMD EPYC, Intel Xeon).", "r²SCAN+rVV10 single point of a slab in our DFT code (164 atoms): 234 s on 60 vCPUs (AMD EPYC).", "r²SCAN+rVV10 single point of a slab in our DFT code, 2 runs (56 to 108 atoms): 34 to 175 s each on 16 vCPUs (Intel Xeon)."]}